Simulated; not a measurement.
{"formula": "LuThPd2", "space_group": "Amm2", "property": "optical response and colour of a metal", "method": {"name": "r²SCAN", "program": "dft", "known_error": "In our tests on 21 metals, its reflectance near 633 nm missed the measured one by 4 percentage points in the median, but by 19 to 28 in copper, TiN and AuAl₂, and in an earlier test by 38 in VN."}, "notes": ["The spectrum is that of independent particles, without local fields or spin–orbit coupling. The free electrons' damping isn't calculated, but taken as 0.1 eV. The transitions between bands are smeared by 0.1 eV, and their lifetimes, which would smooth peaks and dips, are left out.", "A reflectance is a flat surface's at normal incidence, and the colour is that of its mirror reflection in daylight. They and ε are means over polarisations. The film is free-standing and has that mean ε, and the sunlight is AM1.5G. The sphere is far smaller than the wavelength, and a value for a range is a mean over photon energy.", "The lowest plasmon is taken as the first energy at which ε₁ rises through zero with an ε₂ under 2, or under 5 if that zero is sharp. The strongest peak of energy loss can lie far higher. Over 8 eV ε₁ often grazes zero, so the plasmon can be many eV wide, and another zero could have counted. Its energy hasn't been tested against measurement."], "structure": {"cell": {"a": 4.568, "b": 3.752, "c": 10.612}, "sites": [["Lu", "2a", 0, 0, 0], ["Th", "2b", 0.5, 0, 0.2747], ["Pd", "2a", 0, 0, 0.7234], ["Pd", "2b", 0.5, 0, 0.5473]], "relaxed_in": "r²SCAN", "starting_structure": "a guess, made by putting other elements into another crystal's structure, and relaxing or resizing it with learned potentials"}, "values": {"unscreened_plasma_energy_of_free_electrons_eV": 4.18, "least_unscreened_plasma_energy_over_polarisations_eV": 3.63, "polarisation_of_plasmon_and_onset": "along a", "lowest_plasmon_eV": 12.7, "interband_onset_eV": null, "reflectance_percent": {"450 nm": 44, "550 nm": 48, "633 nm": 48, "650 nm": 49}, "permittivity_at_633_nm": {"ε1": -0.72, "ε2": 13}, "interband_ε2": {"0.5 eV": 79, "0.75 eV": 53, "1 eV": 33, "1.25 eV": 21, "1.5 eV": 17, "2 eV": 13, "3 eV": 9.9, "5 eV": 9.5}, "plasmonic_quality_−ε1/ε2_at_633_nm": 0.06, "colour_CIELAB": {"L*": 74, "a*": -1, "b*": 4, "C*": 4}, "sunlight_absorbed_by_an_opaque_piece_percent": 42, "daylight_through_a_10_nm_film_percent": 32, "width_of_hyperbolic_range_eV": 0.0, "absorption_of_a_small_sphere_in_water_um2_per_um3": {"400 to 700 nm": 20, "700 to 1350 nm": 6.8}, "mean_interband_ε2_from_800_to_2500_nm": 38}, "ground_state": {"method": "r²SCAN", "program": "dft", "energy_above_hull_meV_per_atom": 0, "magnetic_order": "none"}, "notes_on_the_results": {"notes": ["The free electrons' plasma energy is 4.18 eV (4.6 along a, 4.2 along b and 3.6 along c). The plasmon is given for light polarised along a, where the crystal conducts best. That polarisation's ε₁ first rises through zero at 2.37 eV, but with an ε₂ of 10 that is too damped to count as a plasmon. The lowest zero that is sharp, or has little loss, is the plasmon at 12.70 eV.", "For light polarised along a, the ε₂ of the transitions between bands is already over 1 at 0.3 eV, the lowest energy that is looked at, so no onset is given. A clear window, in which it stays under 1 just above the plasmon, is looked for only where the plasmon lies under 5 eV.", "At 633 nm, by axis, ε is −2.1 + 11i along a, −1.9 + 14i along b and 1.9 + 14i along c. Depending on the polarisation, it reflects 48% along a, 51% along b and 45% along c, a contrast of 5 points by the unrounded values.", "The absorption of a small sphere of it in water has no strong, clear peak between 0.5 and 5 eV, but rises to 48 μm² per μm³ by 5 eV. The sphere's plasmon needs ε₁ near −3.5 and a small ε₂.", "From 1.86 eV to 3.64 eV, ε₁ is negative for one polarisation and positive for another, and that is the widest of several such stretches. But to count as hyperbolic it has to be larger in size than ε₂ in both, and no such range is 0.05 eV wide. Within that stretch it comes nearest at 2.88 eV, where ε is 2.5 + 8.5i along a, −0.65 + 12i along b and −2.0 + 11i along c."]}, "run_times": {"this_property": ["r²SCAN single point with independent-particle optics (4 atoms, 648 k-points, 324-point k-mesh for the optics, 92 bands, k·p interpolation between the k-points): 99 s on 4 vCPUs (Intel Xeon)."]}}